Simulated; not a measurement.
{"formula": "Li2CaSiSe4", "space_group": "I-42m", "property": "electric field gradients and quadrupole couplings", "method": {"name": "r²SCAN", "program": "dft", "known_error": "In our tests on 74 crystals, 83 quadrupole couplings of various elements lay typically 10% from the measured ones, and within 25% four times in five, though small ones can be far off."}, "notes": ["The gradients are for atoms at rest. Vzz is the tensor's principal value of largest size. A coupling is the size of eQVzz/h, for the isotope's tabulated quadrupole moment Q (Stone, IAEA, INDC(NDS)-0833, 2021).", "The remaining notes are on the crystal's structure and ground state.", "The gap in r²SCAN is typically 20 to 30% too narrow, by our tests."], "structure": {"cell": {"a": 6.824, "c": 7.75}, "sites": [["Li", "4d", 0, 0.5, 0.25], ["Ca", "2a", 0, 0, 0], ["Si", "2b", 0, 0, 0.5], ["Se", "8i", 0.1938, 0.1938, 0.3333]], "relaxed_in": "r²SCAN", "starting_structure": "a calculated one, made by putting other elements into a structure from the Materials Project or the Crystallography Open Database and relaxing it with the learned potential PET-OMat"}, "values": {"sites": {"Li": {"Vzz_1e21_V_per_m2": 0.186, "asymmetry": 0.0, "Vzz_axis": "along c", "isotope": "7Li", "quadrupole_coupling_size_MHz": 0.18, "highest_NQR_line_MHz": 0.09}, "Ca": {"Vzz_1e21_V_per_m2": -0.91, "asymmetry": 0.0, "isotope": "43Ca", "quadrupole_coupling_size_MHz": 0.901, "highest_NQR_line_MHz": 0.193}, "Si": {"Vzz_1e21_V_per_m2": 0.33, "asymmetry": 0.0}, "Se": {"Vzz_1e21_V_per_m2": 26.0, "asymmetry": 0.3}}}, "ground_state": {"method": "r²SCAN", "program": "dft", "energy_above_hull_meV_per_atom": 17, "magnetic_order": "none"}, "run_times": {"this_property": ["r²SCAN single point with electric field gradients (8 atoms, 6×6×6 k-mesh): 10 s on 4 vCPUs (AMD EPYC)."]}}